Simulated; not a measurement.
{"formula": "PrBi2O4Br", "space_group": "P4/mmm", "property": "dielectric response", "method": {"name": "r²SCAN perturbation theory, at 0 K", "program": "our DFT code", "known_error": "In our tests of r²SCAN on salts of Pb or Bi, without spin–orbit coupling, the static permittivity was typically 17% from the measured one and up to 68% (12 crystals), and no electronic permittivity under 10 was compared with a measurement, but no tested crystal had 4f in the core."}, "notes": ["The indices and the reflectance, at normal incidence, hold well below the gap and above the vibrations, and the polarisability is by Clausius and Mossotti's relation. A single permittivity is a mean over directions, and the single index and the reflectance follow from the mean electronic permittivity. The principal indices are listed lowest first, and the birefringence is their spread.", "Tensors have x along a and y in the plane of a and b, and a Born tensor is that of the atom at its site's listed position, with a row for each direction of the field.", "The listed frequencies are harmonic, at Γ and transverse, with each degenerate set given once. Stability away from Γ wasn't calculated.", "The remaining notes are on the crystal's structure and ground state.", "Pr is calculated as trivalent, with its 4f electrons held in the core, so their moment and levels are left out. Its PAW file is pslibrary's, regenerated with an added f projector that was set by agreement with VASP.", "Pr's filled 4f level can really lie above the anions' bands, and narrow the gap greatly.", "The gap in r²SCAN is typically 20 to 30% too narrow, by our tests.", "With spin–orbit coupling a gap in r²SCAN is usually too narrow, so it needn't be nearer the real one than the gap without.", "The ground state's values with spin–orbit coupling are our DFT code's without it, plus the changes that VASP finds in r²SCAN, since our DFT code can't add it with our PAW files that hold 4f electrons in the core."], "caution": "The crystal's structure or ground state is in some doubt; see the notes after the results.", "values": {"static_permittivity": 30.6, "electronic_permittivity": 5.48, "ionic_permittivity": 25.1, "refractive_index": 2.34, "principal_refractive_indices": [2.206, 2.404, 2.404], "birefringence": 0.199, "reflectance_below_the_gap": 0.161, "electronic_polarisability_Å3_per_formula_unit": 21.0, "static_permittivity_tensor": [[38.2, 0, 0], [0, 38.2, 0], [0, 0, 15.2]], "electronic_permittivity_tensor": [[5.78, 0, 0], [0, 5.78, 0], [0, 0, 4.87]], "born_charges_e": [{"site": "Pr", "mean": 4.32, "tensor": [[3.79, 0, 0], [0, 3.79, 0], [0, 0, 5.38]]}, {"site": "Bi", "mean": 4.42, "tensor": [[5.27, 0, 0], [0, 5.27, 0], [0, 0, 2.71]]}, {"site": "O", "mean": -2.82, "tensor": [[-4.0, 0, 0], [0, -2.21, 0], [0, 0, -2.25]]}, {"site": "Br", "mean": -1.87, "tensor": [[-1.91, 0, 0], [0, -1.91, 0], [0, 0, -1.79]]}], "infrared_active_frequencies_cm-1": [59, 79, 107, 201, 261, 410, 428], "permittivity_that_each_adds": [11.8, 2.48, 1.1, 0.02, 8.57, 0.95, 0.19], "other_optical_frequencies_cm-1": [56, 116, 265, 308, 401, 444, 519], "highest_polar_longitudinal_frequency_cm-1": 521}, "structure": {"cell": {"a": 3.96, "c": 9.371}, "sites": [["Pr", "1a", 0, 0, 0], ["Bi", "2h", 0.5, 0.5, 0.2731], ["O", "4i", 0, 0.5, 0.1592], ["Br", "1b", 0, 0, 0.5]], "relaxed_in": "r²SCAN", "starting_structure": "a measured one from the Crystallography Open Database"}, "ground_state": {"method": "r²SCAN", "program": "our DFT code", "energy_above_hull_meV_per_atom": 0, "magnetic_order_without_4f_moments": "none"}, "notes_on_the_results": {"notes": ["Of the 25.1 that the ions add to the mean permittivity, 11.8 comes from the vibration at 59 cm⁻¹ (kinetic energy 86% Br and 14% Bi), 8.57 from that at 261 cm⁻¹ (87% O and 10% Pr) and 2.48 from that at 79 cm⁻¹ (86% Br). The polar vibrations' mean frequency, weighted by what each adds and taken over inverse squares, is 79 cm⁻¹.", "The lowest optical vibration's kinetic energy is 97% Bi, and the highest one's 96% O.", "The structure's symmetry forbids piezoelectricity.", "The remaining notes are on the crystal's structure and ground state.", "The ground state's band edges weren't searched for again with spin–orbit coupling, so its gap with that may be too wide."]}, "run_times": {"this_property": ["Our DFT code, r²SCAN DFPT Γ-point phonons, permittivity and Born charges with their ground state (8 atoms, 100 k-points, 400-point k-mesh for the field's response in a reduced basis, 1,176-point k-mesh for the sum of the electric susceptibility): 1.9 min on 16 vCPUs (AMD EPYC)."]}}